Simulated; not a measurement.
{"formula": "KYbSiS4", "space_group": "P2_1", "property": "phonon spectrum", "method": {"name": "harmonic phonons by finite displacements in r²SCAN", "program": "The DFT code for the forces and phonopy 4.13 for the interpolation, with our own scripts for the force constants and sums", "known_error": "In our tests of r²SCAN on magnetic insulators, mostly with a U, the highest optical frequency at Γ, without any longitudinal shift, was typically 1% from the measured one and at worst 35% (17 crystals), and the entropy, which lacks the spins' part, up to 22% too low (4)."}, "notes": ["The force constants are from frozen waves at 8 distinct wavevectors, on a superlattice that is at least 12 Å across. The softest waves were calculated again with more k-points.", "Its magnetic state has less symmetry than its space group, as has any distortion that comes with it, which can split modes, and where it makes two kinds of one named point, the softer is listed.", "The sums over the modes are given whether or not the crystal survives to each temperature, and leave out anharmonicity, thermal expansion and the spins' part.", "An instability between the calculated wavevectors could be missed, as could a weak one to a uniform strain.", "The Debye temperature is that of a Debye spectrum with the same mean frequency, and can lie far from the usual one, which rests on the sound waves.", "The dispersion's lines are in the reciprocal axes of the conventional cell, and run from Γ up to the wave that doubles the primitive cell. A point with * is interpolated, which is least sure for the lowest branches, and can make a real mode imaginary. The moments make some equivalent directions unlike. Each line is only one of those, and its indices don't say which. Without the LO–TO splitting, its longitudinal modes may be too low at ζ = 0, and any interpolated point is less sure.", "Wavevectors q are in the reciprocal axes of the conventional cell.", "The values leave out spin–orbit coupling.", "The remaining notes are on the crystal's structure and ground state.", "r²SCAN binds trivalent Yb too weakly, by about 0.6 eV for each Yb atom beyond its usual error, and divalent YbCl₂ by 0.4, in our tests against measurement. It also puts Yb's filled 4f levels too high, which narrows the gap of a compound of divalent Yb or closes it.", "Beside the open 4f shell of trivalent Ce, Eu or Yb, the gap in r²SCAN usually opens at the 4f levels, and was 4 to 8 times too narrow in our tests on five oxides.", "r²SCAN can choose the wrong magnetic order, or give one to a crystal that really has none."], "caution": "Some of these results are doubtful; see the notes after them.", "structure": {"cell": {"a": 6.398, "b": 6.619, "c": 8.54, "beta": 107.35}, "sites": [["K", "2a", 0.2347, 0, 0.4359], ["Yb", "2a", 0.2658, 0.97, 0.947], ["Si", "2a", 0.2797, 0.5182, 0.1737], ["S", "2a", 0.0735, 0.5758, 0.9329], ["S", "2a", 0.0827, 0.5195, 0.3313], ["S", "2a", 0.4779, 0.2479, 0.7804], ["S", "2a", 0.4717, 0.2515, 0.1973]], "relaxed_in": "r²SCAN", "starting_structure": "a measured one from the Crystallography Open Database"}, "values": {"has_imaginary_modes": false, "highest_frequency_cm-1": 561, "optical_frequencies_at_gamma_cm-1": [69, 70, 72, 77, 80, 85, 85, 104, 109, 110, 121, 123, 133, 138, 140, 146, 147, 157, 166, 177, 184, 196, 211, 219, 233, 244, 251, 268, 269, 272, 278, 405, 408, 503, 504, 528, 529, 546, 547], "frequencies_at_zone_boundary_cm-1": {"q = (0, 0, 1/2)": [23, 26, 45, 63, 64, 76, 79, 82, 84, 87, 107, 107, 116, 116, 121, 135, 135, 141, 147, 147, 157, 167, 177, 182, 197, 210, 219, 233, 243, 255, 268, 268, 272, 279, 404, 408, 503, 505, 528, 531, 546, 549], "q = (1/2, 0, 1/2)": [43, 48, 53, 55, 73, 75, 78, 84, 86, 89, 105, 107, 111, 114, 118, 132, 141, 144, 149, 156, 157, 159, 177, 183, 197, 204, 228, 228, 243, 247, 265, 274, 279, 280, 404, 406, 503, 506, 526, 530, 549, 561], "q = (0, 1/2, 0)": [45, 45, 55, 55, 71, 71, 73, 73, 83, 83, 111, 111, 119, 119, 135, 135, 139, 139, 152, 152, 174, 174, 189, 189, 205, 205, 226, 226, 246, 246, 268, 268, 272, 272, 402, 402, 511, 511, 532, 532, 547, 547], "q = (0, 1/2, 1/2)": [49, 49, 57, 57, 71, 71, 76, 76, 83, 83, 115, 115, 119, 119, 133, 133, 136, 136, 152, 152, 173, 173, 187, 188, 207, 208, 227, 227, 246, 246, 268, 268, 271, 271, 402, 402, 510, 510, 534, 534, 547, 547], "q = (1/2, 0, 0)": [53, 54, 58, 59, 71, 73, 78, 80, 82, 88, 105, 107, 109, 116, 123, 132, 141, 143, 145, 155, 157, 159, 174, 184, 196, 204, 228, 228, 241, 250, 264, 275, 280, 280, 404, 406, 503, 506, 526, 530, 552, 558], "q = (1/2, 1/2, 1/2)": [54, 54, 65, 65, 69, 69, 78, 78, 92, 92, 109, 109, 115, 115, 127, 128, 143, 143, 153, 153, 176, 177, 186, 187, 206, 206, 230, 230, 239, 239, 267, 267, 275, 276, 400, 400, 511, 511, 528, 528, 554, 554], "q = (1/2, 1/2, 0)": [58, 58, 60, 60, 71, 71, 79, 79, 94, 94, 108, 108, 117, 117, 126, 126, 143, 143, 152, 152, 176, 176, 186, 186, 206, 206, 230, 230, 240, 240, 267, 268, 275, 276, 400, 400, 511, 511, 529, 529, 554, 554]}, "dispersion_cm-1": {"(ζ, 0, 0)": {"ζ = 0": [0, 0, 0, 69, 70, 72, 77, 80, 85, 85, 104, 109, 110, 121, 123, 133, 138, 140, 146, 147, 157, 166, 177, 184, 196, 211, 219, 233, 244, 251, 268, 269, 272, 278, 405, 408, 503, 504, 528, 529, 546, 547], "ζ = 1/4*": [27, 30, 53, 70, 71, 72, 74, 80, 81, 89, 101, 109, 111, 120, 122, 130, 139, 141, 146, 152, 155, 164, 175, 184, 197, 207, 224, 231, 242, 250, 264, 274, 276, 279, 404, 407, 503, 505, 527, 530, 549, 552], "ζ = 1/2": [53, 54, 58, 59, 71, 73, 78, 80, 82, 88, 105, 107, 109, 116, 123, 132, 141, 143, 145, 155, 157, 159, 174, 184, 196, 204, 228, 228, 241, 250, 264, 275, 280, 280, 404, 406, 503, 506, 526, 530, 552, 558]}, "(0, ζ, 0)": {"ζ = 0": [0, 0, 0, 69, 70, 72, 77, 80, 85, 85, 104, 109, 110, 121, 123, 133, 138, 140, 146, 147, 157, 166, 177, 184, 196, 211, 219, 233, 244, 251, 268, 269, 272, 278, 405, 408, 503, 504, 528, 529, 546, 547], "ζ = 1/4*": [22, 29, 47, 65, 71, 71, 75, 75, 81, 87, 107, 111, 114, 121, 126, 136, 137, 141, 148, 152, 164, 175, 177, 185, 199, 209, 222, 231, 245, 249, 268, 269, 272, 276, 403, 405, 507, 509, 529, 531, 546, 547], "ζ = 1/2": [45, 45, 55, 55, 71, 71, 73, 73, 83, 83, 111, 111, 119, 119, 135, 135, 139, 139, 152, 152, 174, 174, 189, 189, 205, 205, 226, 226, 246, 246, 268, 268, 272, 272, 402, 402, 511, 511, 532, 532, 547, 547]}, "(0, 0, ζ)": {"ζ = 0": [0, 0, 0, 69, 70, 72, 77, 80, 85, 85, 104, 109, 110, 121, 123, 133, 138, 140, 146, 147, 157, 166, 177, 184, 196, 211, 219, 233, 244, 251, 268, 269, 272, 278, 405, 408, 503, 504, 528, 529, 546, 547], "ζ = 1/4*": [15, 18, 32, 66, 68, 74, 78, 82, 83, 86, 105, 109, 111, 121, 122, 134, 137, 141, 146, 147, 157, 166, 177, 183, 196, 211, 219, 233, 244, 253, 268, 269, 272, 278, 405, 408, 503, 504, 528, 531, 546, 548], "ζ = 1/2": [23, 26, 45, 63, 64, 76, 79, 82, 84, 87, 107, 107, 116, 116, 121, 135, 135, 141, 147, 147, 157, 167, 177, 182, 197, 210, 219, 233, 243, 255, 268, 268, 272, 279, 404, 408, 503, 505, 528, 531, 546, 549]}}, "density_of_states": {"bin_width_cm-1": 40, "percent_of_modes": [2, 16, 15, 15, 10, 9, 14, 0, 0, 0, 5, 0, 5, 9, 0]}, "mean_frequency_cm-1": 216, "mean_frequency_by_element_cm-1": {"K": 92, "Yb": 90, "Si": 391, "S": 235}, "debye_temperature_of_the_mean_frequency_K": 415, "widest_gap_cm-1": 120, "branch_groups": [{"branches": 10, "range_cm-1": [0, 94], "kinetic_energy_percent": {"Yb": 43, "K": 37, "S": 17}}, {"branches": 14, "range_cm-1": [101, 189], "kinetic_energy_percent": {"S": 64, "K": 16, "Yb": 11}}, {"branches": 2, "range_cm-1": [196, 211], "kinetic_energy_percent": {"S": 93}}, {"branches": 2, "range_cm-1": [219, 233], "kinetic_energy_percent": {"S": 88}}, {"branches": 2, "range_cm-1": [239, 255], "kinetic_energy_percent": {"S": 91}}, {"branches": 4, "range_cm-1": [264, 280], "kinetic_energy_percent": {"S": 89}}, {"branches": 2, "range_cm-1": [400, 408], "kinetic_energy_percent": {"S": 100}}, {"branches": 2, "range_cm-1": [503, 511], "kinetic_energy_percent": {"Si": 60, "S": 40}}, {"branches": 2, "range_cm-1": [525, 534], "kinetic_energy_percent": {"Si": 61, "S": 38}}, {"branches": 2, "range_cm-1": [545, 561], "kinetic_energy_percent": {"Si": 64, "S": 36}}], "zero_point_energy_meV_per_atom": 40.2, "vibrational_free_energy_meV_per_atom": {"50 K": 40, "100 K": 36, "200 K": 17, "298 K": -11, "600 K": -138, "1000 K": -364}, "vibrational_entropy_J_per_K_mol_atoms": {"50 K": 4.0, "100 K": 11.3, "200 K": 23.2, "298 K": 31.6, "600 K": 47.9, "1000 K": 60.4}, "isochoric_heat_capacity_J_per_K_mol_atoms": {"50 K": 7.2, "100 K": 14.0, "200 K": 19.9, "298 K": 22.2, "600 K": 24.1, "1000 K": 24.6}, "isochoric_specific_heat_at_298_K_J_per_g_K": 0.421, "mean_on_site_force_constant_N_per_m": {"K": 21, "Yb": 107, "Si": 307, "S": 135}, "rms_displacement_along_one_axis_at_298_K_Å": {"K": 0.171, "Yb": 0.105, "Si": 0.102, "S": 0.116}, "rms_displacement_along_one_axis_at_0_K_Å": {"K": 0.072, "Yb": 0.037, "Si": 0.05, "S": 0.056}, "rms_displacement_by_axis_at_298_K_Å": {"K": {"a": 0.186, "b": 0.185, "c": 0.134}, "Yb": {"a": 0.093, "b": 0.106, "c": 0.112}, "Si": {"a": 0.093, "b": 0.101, "c": 0.107}, "S": {"a": 0.108, "b": 0.119, "c": 0.118}}}, "ground_state": {"method": "r²SCAN", "program": "dft", "energy_above_hull_meV_per_atom": 0, "magnetic_order": "antiferromagnetic"}, "notes_on_the_results": {"notes": ["With so small a gap the electrons are smeared by 0.15 eV, as a metal's are, which can put some of them across it.", "The band gap in r²SCAN is too small for Born charges, so the LO–TO splitting is left out near Γ, and the top of each band of modes may be too low. So may the highest frequency, and any gap between the bands may be too wide or not be real.", "The zone's boundary is listed only where a wave doubles the cell. The softest mode there has 56% of its kinetic energy on Yb and 34% on S, and moves the atoms mostly along b.", "The forces are those of its calculated antiferromagnetic order at 0 K.", "The remaining notes are on the crystal's structure and ground state.", "Learned potentials relaxed some other structures of this formula and put them higher, and DFT didn't calculate them, so one may still be lower."]}, "run_times": {"this_property": ["r²SCAN single point, 408 runs (spin-polarised): from 3.4 min (28 atoms, 64 k-points) to 52 min (56 atoms, 72 k-points) on 16 vCPUs, summing to 110 h.", "r²SCAN single point, 14 runs (spin-polarised): from 4.8 min (56 atoms, 32 k-points) to 68 min (56 atoms, 72 k-points) on 32 vCPUs, summing to 4.8 h.", "r²SCAN single point, with its SCF unconverged, 37 runs (spin-polarised): from 13 min (28 atoms, 144 k-points) to 71 min (56 atoms, 72 k-points) on 16 vCPUs, summing to 23 h.", "phonopy, phonon spectrum and thermal properties from given force constants (14 atoms): 2 s on 4 vCPUs (AMD EPYC).", "phonopy, phonon density of states from given force constants (14 atoms): 2 s on 4 vCPUs (AMD EPYC).", "phonopy, phonon dispersion from given force constants (14 atoms): 2 s on 4 vCPUs (AMD EPYC).", "Together these used 2283 vCPU-hours."]}}